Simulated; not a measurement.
{"formula": "MnFeCoGa", "space_group": "Pmmm", "property": "magnetocrystalline anisotropy and orbital moments", "method": {"name": "r²SCAN with spin–orbit coupling, in the projected form, by second variation, summed by tetrahedra", "program": "dft", "known_error": "On 20 ferromagnetic metals in our tests, given their measured structures and orders, it had the measured easy direction for 16 and the anisotropy constant within a factor of two for 10, but another order can reverse its sign. r²SCAN has no unique form for spins that can tilt. On 60 random magnets with small cells, in the DFT code but with smearing, older PAW data and coarser k-meshes, the spin–orbit part in its multicollinear form, which we trust less, differed from the projected form's by a median of 21%, and had the other sign for 6. In the projected form, second variation came within 10% of self-consistent runs for 56 of the 58 of those that had both."}, "notes": ["The anisotropy field is 2K/M, the magnetic hardness is √(K/μ₀M²), and the bound on the energy product is for a coercivity as large as that field.", "The anisotropy is for 0 K, and includes the dipolar energy. We haven't tested the orbital moments against measurements.", "The remaining notes are on the crystal's structure and ground state.", "r²SCAN puts the magnetic metals Cr, Fe and Co too low in energy beside many of their compounds, so one that has been made can seem unstable, most of all where that element is among its competing phases.", "r²SCAN can give a metal moments that are too large, or that the real one lacks, and can choose the wrong order."], "values": {"anisotropy_constant_MJ_per_m3": 1.99, "anisotropy_energy_meV_per_magnetic_atom": 0.21, "easy_axis": "c", "hard_axis": "b", "direction_is_clear_of_the_k_point_error": true, "anisotropy_field_T": 2.9, "magnetic_hardness_parameter": 0.91, "bound_on_the_energy_product_kJ_per_m3": 598, "spin_magnetisation_T": 1.73, "orbital_moments_μB": {"spins along c": {"Mn": 0.019, "Fe": 0.059, "Co": 0.069, "Ga": 0.001}, "spins along a": {"Mn": 0.013, "Fe": 0.045, "Co": 0.065, "Ga": -0.002}}}, "measured": ["Measured on CoFeMnGa (F-43m): saturation moment per atom 0.8 μB (5 K, SQUID magnetometry).", "Measured on CoFeMnGa (F-43m): saturation moment per atom 0.8025 μB (5 K, SQUID magnetometry)."], "structure": {"cell": {"a": 3.774, "b": 3.768, "c": 3.489}, "sites": [["Mn", "1a", 0, 0, 0], ["Fe", "1f", 0.5, 0.5, 0], ["Co", "1g", 0, 0.5, 0.5], ["Ga", "1d", 0.5, 0, 0.5]], "relaxed_in": "r²SCAN", "starting_structure": "a calculated one from the Alexandria database"}, "ground_state": {"method": "r²SCAN", "program": "dft", "energy_above_hull_meV_per_atom": 57, "magnetic_order": "ferromagnetic"}, "notes_on_the_results": {"notes": ["Spin–orbit coupling is added to the collinear state by second variation. In r²SCAN the spin moments within atomic spheres are Mn 3.25, Fe 2.65, Co 1.81, Ga −0.15 μB. The magnetic atoms are taken to be those of Mn, Fe and Co.", "The easiest direction is c. Spins along a cost 0.205 meV per magnetic atom more, and along b, the hardest, 0.225. The barrier between the first two is K = 1.99 MJ/m³, to within about 0.03 from the k-points and how they are summed.", "In meV per magnetic atom, the energy along a less that along c is made of +0.211 from spin–orbit coupling in second variation with smearing, +0.002 from removing the smearing and −0.008 from the dipolar fields between the atoms (without a sample's shape). Half the change in each element's spin–orbit energy is Mn +0.030, Fe +0.175, Co +0.010, Ga −0.007. That splits what two elements cause together equally between them, and would add up to the first part if second order were exact.", "Orbital moments are means over a site's atoms, projected on orthogonalised (Löwdin) atomic orbitals, in second variation, and positive where parallel to the atom's spin.", "The dipolar part is summed over the spin density of the run without spin–orbit coupling. It leaves out each atom's field on itself, taking an atom to be all the points that lie nearest to it.", "In its projected form, r²SCAN sees the spin density only along the direction that is being tested, so a tilt of the spins away from that direction has no exchange field.", "The finest k-mesh has 6,912 points. The directions' energies are summed on it by tetrahedra, which have no smearing but converge more slowly with the k-mesh. The density, the spin and orbital moments and the elements' shares have a Gaussian smearing of 0.1 eV. The PAW data and the cutoff, of 561 eV, are the defaults of the DFT code."]}, "run_times": {"this_property": ["r²SCAN single point (4 atoms, 864 k-points, spin-polarised): 23 s on 4 vCPUs (Intel Xeon).", "NumPy and SciPy, dipolar sum over the spin density: 2 s on 4 vCPUs (Intel Xeon).", "r²SCAN single point with force-theorem magnetic anisotropy, continued from the converged state (4 atoms, 864 k-points, 6,912-point k-mesh for the non-self-consistent bands, spin-polarised): 4.1 min on 4 vCPUs (Intel Xeon).", "Together these used 18 vCPU-minutes."]}}